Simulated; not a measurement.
{"property": "core-level binding energies and their shifts (XPS)", "surface": "bare β-Si₃N₄(0001)", "species": "What this step leaves on the surface.", "step": "Dissociative adsorption, on bare β-Si₃N₄(0001): Hf(NEtMe)₄ dissociates at its bond to NEtMe", "equation": "Hf(NEtMe)₄ → Hf(NEtMe)₃* + NEtMe*", "notation": "A star marks what is bound to the surface. NEtMe is ethylmethylamido.", "molecules": ["Hf(NEtMe)₄, tetrakis(ethylmethylamido)hafnium (TEMAH)"], "structure_from": "r²SCAN+rVV10 in our DFT code relaxed it, after a search with a learned potential. Nothing here shows that the step occurs, and the product may have lower forms.", "series": ["Core levels after a step on several surfaces: Hf(NEtMe)₄ dissociates at its bond to NEtMe, changing the surface", "Core levels after a step on bare β-Si₃N₄(0001): HfL₄ dissociates at its bond to L, changing the ligand L"], "slab": "The slab was cut from the bulk crystal, with five atomic planes. Its lowest layers are held at the bulk's places, and their cut bonds are capped with H. Its top was annealed with the learned potential PET-MAD-S 1.6, and r²SCAN+rVV10 then chose among several forms. Here its cell has 45 Si, 64 N, 50 H, Hf and 12 C in all, on 1.50 nm², which makes 0.67 of the added species per nm². This is the cleaved face, whose threefold Si and twofold N atoms have states in the gap. The crystal's own narrow channels run straight through the slab, to its held back. The clean face is metastable, as a rearranged form of a slab of 123 atoms lies about 1.5 eV lower in r²SCAN+rVV10.", "definition": "A binding energy is the energy that takes one electron out of that atom's core shell, with the other electrons relaxed and the nuclei held, as in the main line of an X-ray photoelectron spectrum (XPS). It counts from the clean face's vacuum level, with the substrate's own lines held where they are on the clean face, as spectra are aligned in practice. A measured spectrum counts from the sample's Fermi level, and so lies several eV lower, so it's the distances between the lines here, the substrate's included, that compare with one. A shift is this line less the other, so that a positive one is a higher binding energy. Its initial-state part is the change in the depth of the shell's Kohn–Sham level without a hole, and its final-state part is the rest, which is negative where the hole is better screened. Satellites, multiplets and vibrations are left out.", "method": "Plane-wave PAW DFT in VASP 6.6.1, in r²SCAN, HSE06 and PBEsol, all on that one structure, with a cutoff of 450 eV, real-space projectors, Gaussian smearing of 0.05 eV, the Γ point, and the Coulomb kernel cut off across the vacuum. The PAW files are Si_GW, N_GW, H, Hf_sv_GW and C. Each energy is the difference of two self-consistent total energies, with and without the hole (ΔSCF). The hole is spherical and has no spin, and the rest of the core is frozen. The runs have no spin. The electron leaves the slab. Our own classical correction turns the thin slab, with a hole in every cell, into a thick solid with one hole. It treats the hole as a charge in a layered dielectric (after Komsa and Pasquarello, Phys. Rev. Lett. 110, 095505, 2013), whose permittivity is the slab's own answer to a field in r²SCAN. With a hole the bands' fillings are held, with few or no empty bands, so VASP's warnings of too few bands and of their order are expected. The energy is minimised until a step gains under 3 meV, or for at most 16 steps (twice, if those still gain over 30), in PBEsol from the ground state's orbitals, and then in each other functional from the last one's. That aims at the state which grows out of the ground state, though where the hole pulls an empty level down, electrons can drift into it. Charges are Bader's, from critic2, and count the hole's own. They're only a rough guide to a shift, since a hole makes its atom's basin swell, and the border between two atoms of one element moves easily. So a species' gain of Bader electrons overstates what the hole draws from the slab, most of all where its atom is bonded to the surface. A bond here is a distance within about 0.4 Å of the sum of two covalent radii.", "scale": "The calculation gives only differences, so each functional is made to match one measured line of each element, which no shift depends on: Hf 4f7/2 at 14.2 eV from the Fermi level in hafnium (as given by the X-Ray Data Booklet), with HSE06 made to match r²SCAN on HfCl4 gas instead; N 1s at 405.52 eV in NH3 gas (as given by Jana and Herbert, 2023); C 1s at 290.84 eV in CH4 gas (as given by Wang and Chong, 2025); Si 2p3/2 at 107.1 eV in SiH4 gas (our estimate from the 107.3 eV that Ozaki et al., 2016 give for Si 2p, which we take for the doublet's centre). ", "known_errors": "Our lab check was on OH, water and small molecules on oxides, half of them on TiO₂. r²SCAN missed 14 measured shifts between two lines of one element in one sample by 0.30 eV on average, or 11% of their mean size (HSE06 by 0.31 eV and PBEsol by 0.29 eV), and by 1.1 at most, and had the right sign in 14 of the 14 of 0.2 eV or more. It missed 4 distances between lines of unlike elements by 0.34 eV on average, or 0.16% (HSE06 by 0.26 eV and PBEsol by 0.53 eV), and by 0.5 at most. That met our own marks. It had no case like this one, with such a species on this sort of substrate, so these values' errors may be larger. A transition metal's own line in a compound is less sure: r²SCAN missed 6 measured shifts of Ti, Cr, Fe and Co between gases by 0.45 eV on average, or 18% (HSE06 by 0.30 eV). The scale of Hf is set in a metallic crystal, and carries over to other materials less well. On such scales r²SCAN's binding energies of gases were off from measurements by -0.1 to +0.1 eV for Sn, -1.2 to -0.3 eV for Ti, -1.1 to -0.3 eV for Cr, +0.3 to +0.4 eV for Fe and +0.2 to +0.9 eV for Co (at most 0.3%), and no other element was tested. A distance between such a line and another element's has that error too, and shifts between like compounds should be surer. On the molecules by which we chose the PAW files, r²SCAN's shifts differed on average from those of all-electron PySCF, whose whole core relaxes, by 0.04 eV for Hf (2%; 3 molecules; 0.25 eV in the final-state part alone), 0.04 eV for N (1%; 8 molecules; 0.02 eV in the final-state part alone), 0.05 eV for C (1%; 10 molecules; 0.03 eV in the final-state part alone) and 0.18 eV for Si (7%; 6 molecules; 0.11 eV in the final-state part alone). In tests on a few insulators and semiconductors, a line moved by 0.03 eV on average and 0.16 at most with the holes twice as far apart, at the same coverage (21 holes, in PBEsol); by 0.03 eV on average and 0.10 at most with a thicker slab (9 holes, in PBEsol); by 0.01 eV on average and 0.08 at most with a finer k-mesh (15 holes, in PBEsol); by 0.03 eV on average and 0.13 at most with a cutoff of 600 eV and exact projectors (9 holes, in r²SCAN). Between our thin slabs of one compound, the distance of the substrate's own lines from each other varies by up to about 0.4 eV (0.7 in SrTiO₃). No shift of a surface species from a free molecule was checked against measurements, and such a one also has the error of the face's vacuum level. The lines are for this coverage, and include the field of the species in the other cells. In three PBEsol tests outside metals, a quarter of the coverage moved a line by 0.14 to 0.37 eV, or 14 to 27% of the species' change to the vacuum level. A line also depends on its structure: bonds 0.02 Å shorter moved one molecule's Hf 4f by 0.22 eV.", "doubts_on_the_structure": ["Each line's atom is described by its bonds in the structure that was used."], "not_calculated": "The lines of 4 further sorts of atom in or beside the species.", "substrate": {"about": "Its own lines are of a hole on one atom near the clean slab's middle, which is only 3 Å under its outermost atoms, moved by their initial-state shifts to the mean of that element's atoms there.", "binding_energy_eV": {"Si 2p3/2": {"r²SCAN": 106.81, "HSE06": 106.81, "PBEsol": 106.73}, "N 1s": {"r²SCAN": 402.64, "HSE06": 402.66, "PBEsol": 402.81}}, "standard_deviation_of_those_atoms'_levels_in_r²SCAN_eV": {"Si": 0.15, "N": 0.25}, "electronic_permittivity_in_the_slab's_middle_in_r²SCAN": 4.3, "change_of_the_vacuum_level_from_the_clean_face's_in_r²SCAN_eV": -2.16}, "lines": [{"line": "Hf 4f7/2", "atom": "Hf1", "which_is": "Hf in C9H24HfN3, bonded to 3 N, H and 2 C, and to N of the surface", "atoms_like_it_with_itself": 1, "bond_lengths_ang": {"N": [2.02, 2.21, 2.28], "H": [2.24], "C": [2.39, 2.57], "surface N": [1.98]}, "height_over_the_clean_face's_outermost_heavy_atom_ang": 1.7, "doubt": "Its energy was slow to settle, probably as electrons drifted into a level that the hole pulls down. So every functional's value may include some or all of that transfer, and a measured line may be split, or lie higher. ", "binding_energy_eV": {"r²SCAN": 22.74, "HSE06": 22.79, "PBEsol": 22.35}, "shifts": [{"from": "free Hf(NEtMe)4's Hf bonded to 4 N", "eV": {"r²SCAN": 2.6, "HSE06": 2.66, "PBEsol": 2.49}, "initial-state_part_in_r²SCAN_eV": 3.72, "final-state_part_in_r²SCAN_eV": -1.12}], "in_r²SCAN": {"bader_charge_without_and_with_the_hole_e": [2.31, 2.27], "species'_gain_of_bader_electrons_with_the_hole": 0.42, "correction_for_the_hole's_images_already_included_eV": 2.2}}, {"line": "N 1s", "atom": "N2", "which_is": "N in C9H24HfN3, bonded to 2 C and Hf, and to Si of the surface", "atoms_like_it_with_itself": 1, "bond_lengths_ang": {"C": [1.45, 1.49], "Hf": [2.28], "surface Si": [1.81]}, "height_over_the_clean_face's_outermost_heavy_atom_ang": 1.3, "binding_energy_eV": {"r²SCAN": 405.54, "HSE06": 405.6, "PBEsol": 405.63}, "shifts": [{"from": "the substrate's own line", "eV": {"r²SCAN": 2.9, "HSE06": 2.95, "PBEsol": 2.82}, "initial-state_part_in_r²SCAN_eV": 2.78, "final-state_part_in_r²SCAN_eV": 0.12}, {"from": "free Hf(NEtMe)4's N bonded to 2 C and Hf", "eV": {"r²SCAN": 2.79, "HSE06": 2.79, "PBEsol": 2.7}, "initial-state_part_in_r²SCAN_eV": 3.76, "final-state_part_in_r²SCAN_eV": -0.97}], "in_r²SCAN": {"bader_charge_without_and_with_the_hole_e": [-1.49, -1.32], "species'_gain_of_bader_electrons_with_the_hole": 0.21, "correction_for_the_hole's_images_already_included_eV": 2.17}}, {"line": "N 1s", "atom": "N3", "which_is": "N in C9H24HfN3, bonded to 2 C and Hf, and to Si of the surface", "atoms_like_it_with_itself": 1, "bond_lengths_ang": {"C": [1.5, 1.51], "Hf": [2.21], "surface Si": [1.96]}, "height_over_the_clean_face's_outermost_heavy_atom_ang": 1.6, "binding_energy_eV": {"r²SCAN": 405.83, "HSE06": 405.94, "PBEsol": 405.91}, "shifts": [{"from": "the substrate's own line", "eV": {"r²SCAN": 3.19, "HSE06": 3.29, "PBEsol": 3.1}, "initial-state_part_in_r²SCAN_eV": 3.14, "final-state_part_in_r²SCAN_eV": 0.05}, {"from": "free Hf(NEtMe)4's N bonded to 2 C and Hf", "eV": {"r²SCAN": 3.08, "HSE06": 3.13, "PBEsol": 2.98}, "initial-state_part_in_r²SCAN_eV": 4.11, "final-state_part_in_r²SCAN_eV": -1.03}], "in_r²SCAN": {"bader_charge_without_and_with_the_hole_e": [-1.43, -1.29], "species'_gain_of_bader_electrons_with_the_hole": 0.23, "correction_for_the_hole's_images_already_included_eV": 2.18}}, {"line": "C 1s", "atom": "C4", "which_is": "C in C9H24HfN3, bonded to 3 H, N and Hf", "atoms_like_it_with_itself": 1, "bond_lengths_ang": {"H": [1.09, 1.1, 1.13], "N": [1.45], "Hf": [2.39]}, "height_over_the_clean_face's_outermost_heavy_atom_ang": 1.7, "binding_energy_eV": {"r²SCAN": 292.68, "HSE06": 292.76, "PBEsol": 292.56}, "shifts": [{"from": "free Hf(NEtMe)4's C bonded to 3 H and N (the mean of 4 such atoms, at 290.79 eV in r²SCAN, which lie from 290.73 to 290.92)", "eV": {"r²SCAN": 1.9, "HSE06": 1.95, "PBEsol": 1.8}, "initial-state_part_in_r²SCAN_eV": 3.23, "final-state_part_in_r²SCAN_eV": -1.33}], "in_r²SCAN": {"bader_charge_without_and_with_the_hole_e": [0.17, -0.84], "species'_gain_of_bader_electrons_with_the_hole": 0.21, "correction_for_the_hole's_images_already_included_eV": 2.18}}, {"line": "N 1s", "atom": "N5", "which_is": "N in C3H8N, bonded to 2 C, and to Si of the surface", "atoms_like_it_with_itself": 1, "bond_lengths_ang": {"C": [1.45, 1.45], "surface Si": [1.73]}, "height_over_the_clean_face's_outermost_heavy_atom_ang": 1.3, "binding_energy_eV": {"r²SCAN": 403.41, "HSE06": 403.41, "PBEsol": 403.6}, "shifts": [{"from": "the substrate's own line", "eV": {"r²SCAN": 0.77, "HSE06": 0.75, "PBEsol": 0.79}, "initial-state_part_in_r²SCAN_eV": 0.44, "final-state_part_in_r²SCAN_eV": 0.33}, {"from": "free Hf(NEtMe)4's N bonded to 2 C and Hf", "eV": {"r²SCAN": 0.66, "HSE06": 0.6, "PBEsol": 0.66}, "initial-state_part_in_r²SCAN_eV": 1.41, "final-state_part_in_r²SCAN_eV": -0.75}], "in_r²SCAN": {"bader_charge_without_and_with_the_hole_e": [-1.55, -1.33], "species'_gain_of_bader_electrons_with_the_hole": 0.19, "correction_for_the_hole's_images_already_included_eV": 2.16}}, {"line": "N 1s", "atom": "N6", "which_is": "N in C9H24HfN3, bonded to 2 C and Hf", "atoms_like_it_with_itself": 1, "bond_lengths_ang": {"C": [1.45, 1.45], "Hf": [2.02]}, "height_over_the_clean_face's_outermost_heavy_atom_ang": 3.2, "binding_energy_eV": {"r²SCAN": 404.52, "HSE06": 404.58, "PBEsol": 404.66}, "shifts": [{"from": "the substrate's own line", "eV": {"r²SCAN": 1.89, "HSE06": 1.92, "PBEsol": 1.84}, "initial-state_part_in_r²SCAN_eV": 1.81, "final-state_part_in_r²SCAN_eV": 0.08}, {"from": "free Hf(NEtMe)4's N bonded to 2 C and Hf", "eV": {"r²SCAN": 1.77, "HSE06": 1.77, "PBEsol": 1.72}, "initial-state_part_in_r²SCAN_eV": 2.78, "final-state_part_in_r²SCAN_eV": -1.01}], "in_r²SCAN": {"bader_charge_without_and_with_the_hole_e": [-1.28, -1.2], "species'_gain_of_bader_electrons_with_the_hole": 0.24, "correction_for_the_hole's_images_already_included_eV": 2.34}}, {"line": "C 1s", "atom": "C7", "which_is": "C in C9H24HfN3, bonded to 3 H, C and Hf", "atoms_like_it_with_itself": 1, "bond_lengths_ang": {"H": [1.09, 1.1, 1.11], "C": [1.53], "Hf": [2.57]}, "height_over_the_clean_face's_outermost_heavy_atom_ang": 1.9, "binding_energy_eV": {"r²SCAN": 291.62, "HSE06": 291.68, "PBEsol": 291.54}, "shifts": [{"from": "free Hf(NEtMe)4's C bonded to 3 H and C", "eV": {"r²SCAN": 1.52, "HSE06": 1.57, "PBEsol": 1.43}, "initial-state_part_in_r²SCAN_eV": 2.92, "final-state_part_in_r²SCAN_eV": -1.4}], "in_r²SCAN": {"bader_charge_without_and_with_the_hole_e": [-0.21, -1.2], "species'_gain_of_bader_electrons_with_the_hole": 0.16, "correction_for_the_hole's_images_already_included_eV": 2.2}}, {"line": "C 1s", "atom": "C8", "which_is": "C in C3H8N, bonded to 2 H, N and C", "atoms_like_it_with_itself": 1, "bond_lengths_ang": {"H": [1.09, 1.11], "N": [1.45], "C": [1.53]}, "height_over_the_clean_face's_outermost_heavy_atom_ang": 1.9, "binding_energy_eV": {"r²SCAN": 290.84, "HSE06": 290.87, "PBEsol": 290.85}, "shifts": [{"from": "free Hf(NEtMe)4's C bonded to 2 H, N and C", "eV": {"r²SCAN": 0.02, "HSE06": 0.01, "PBEsol": 0.02}, "initial-state_part_in_r²SCAN_eV": 1.11, "final-state_part_in_r²SCAN_eV": -1.09}], "in_r²SCAN": {"bader_charge_without_and_with_the_hole_e": [0.42, -0.73], "species'_gain_of_bader_electrons_with_the_hole": 0.16, "correction_for_the_hole's_images_already_included_eV": 2.22}}, {"line": "C 1s", "atom": "C9", "which_is": "C in C3H8N, bonded to 3 H and N", "atoms_like_it_with_itself": 1, "bond_lengths_ang": {"H": [1.09, 1.1, 1.1], "N": [1.45]}, "height_over_the_clean_face's_outermost_heavy_atom_ang": 1.9, "binding_energy_eV": {"r²SCAN": 290.42, "HSE06": 290.41, "PBEsol": 290.41}, "shifts": [{"from": "free Hf(NEtMe)4's C bonded to 3 H and N (the mean of 4 such atoms, at 290.79 eV in r²SCAN, which lie from 290.73 to 290.92)", "eV": {"r²SCAN": -0.37, "HSE06": -0.4, "PBEsol": -0.35}, "initial-state_part_in_r²SCAN_eV": 0.58, "final-state_part_in_r²SCAN_eV": -0.95}], "in_r²SCAN": {"bader_charge_without_and_with_the_hole_e": [0.34, -0.78], "species'_gain_of_bader_electrons_with_the_hole": 0.16, "correction_for_the_hole's_images_already_included_eV": 2.2}}, {"line": "Si 2p3/2", "atom": "Si10", "which_is": "surface Si bonded to 3 N, and to N of the species", "atoms_like_it_with_itself": 1, "bond_lengths_ang": {"N": [1.64, 1.78, 1.83], "species N": [1.73]}, "height_over_the_clean_face's_outermost_heavy_atom_ang": -0.1, "binding_energy_eV": {"r²SCAN": 106.18, "HSE06": 106.18, "PBEsol": 106.14}, "shifts": [{"from": "the substrate's own line", "eV": {"r²SCAN": -0.63, "HSE06": -0.63, "PBEsol": -0.59}, "initial-state_part_in_r²SCAN_eV": -0.62, "final-state_part_in_r²SCAN_eV": -0.01}], "in_r²SCAN": {"bader_charge_without_and_with_the_hole_e": [3.06, 2.99], "correction_for_the_hole's_images_already_included_eV": 2.05}}, {"line": "Si 2p3/2", "atom": "Si11", "which_is": "surface Si bonded to 3 N, and to N of the species", "atoms_like_it_with_itself": 2, "bond_lengths_ang": {"N": [1.63, 1.76, 1.8], "species N": [1.96]}, "height_over_the_clean_face's_outermost_heavy_atom_ang": -0.2, "binding_energy_eV": {"r²SCAN": 107.28, "HSE06": 107.35, "PBEsol": 107.16}, "shifts": [{"from": "the substrate's own line", "eV": {"r²SCAN": 0.47, "HSE06": 0.53, "PBEsol": 0.44}, "initial-state_part_in_r²SCAN_eV": 0.58, "final-state_part_in_r²SCAN_eV": -0.11}], "in_r²SCAN": {"bader_charge_without_and_with_the_hole_e": [3.0, 2.82], "range_of_the_like_atoms'_initial-state_shifts_from_this_one_eV": [0.0, 0.32], "correction_for_the_hole's_images_already_included_eV": 2.03}}, {"line": "N 1s", "atom": "N12", "which_is": "surface N bonded to 2 Si, and to Hf of the species", "atoms_like_it_with_itself": 1, "bond_lengths_ang": {"Si": [1.75, 1.76], "species Hf": [1.98]}, "height_over_the_clean_face's_outermost_heavy_atom_ang": -0.3, "binding_energy_eV": {"r²SCAN": 402.93, "HSE06": 403.01, "PBEsol": 403.1}, "shifts": [{"from": "the substrate's own line", "eV": {"r²SCAN": 0.29, "HSE06": 0.35, "PBEsol": 0.28}, "initial-state_part_in_r²SCAN_eV": 0.63, "final-state_part_in_r²SCAN_eV": -0.34}], "in_r²SCAN": {"bader_charge_without_and_with_the_hole_e": [-2.03, -1.58], "correction_for_the_hole's_images_already_included_eV": 2.09}}], "agreement_of_the_functionals": {"shifts_whose_sign_they_agree_on": 15, "shifts_whose_sign_they_disagree_on": 0, "other_shifts_within_0.1_eV_of_zero_in_one_or_more": 1, "their_mean_span": "0.10 eV, or 6% of the shifts' mean size"}, "clean_face's_top_atoms'_binding_energies_in_r²SCAN_eV": ["N bonded to 3 Si, 0.0 Å deep: 404.16", "Si bonded to 3 N, 0.5 Å deep: 107.24", "N bonded to 2 Si, 0.2 Å deep: 401.74", "Si bonded to 4 N, 1.6 Å deep: 106.64", "N bonded to 3 Si, 1.7 Å deep: 402.12", "N bonded to 3 Si, 1.7 Å deep: 402.98"], "structure": {"about": "In Å, with z along the outward normal. The atoms with lines are numbered, and the rest of the species and the slab's nearest atoms follow.", "cell_ang": [[13.158, 0.0, 0.0], [-6.579, 11.395, 0.0], [0.0, 0.0, 24.0]], "atoms": ["Hf1 0.00 0.00 0.00", "N2 -0.44 2.21 -0.31", "N3 2.04 -0.87 -0.09", "C4 0.98 2.18 0.04", "N5 -4.62 3.23 -0.31", "N6 -1.29 0.03 1.56", "C7 0.17 -2.55 0.20", "C8 -4.72 4.55 0.28", "C9 -5.54 2.27 0.29", "Si10 -3.77 3.06 -1.80", "Si11 2.88 -0.82 -1.86", "N12 -0.40 0.17 -1.93", "C -0.64 0.52 3.93", "C -0.63 -0.45 2.76", "C -2.70 0.30 1.70", "H -0.21 1.48 3.64", "H -1.66 0.70 4.29", "H -0.07 0.12 4.77", "H -1.06 -1.42 3.08", "H 0.42 -0.68 2.52", "H -3.11 0.65 0.76", "H -3.25 -0.60 2.01", "H -2.89 1.09 2.45", "C -4.49 4.58 1.79", "H -3.53 4.12 2.05", "H -5.27 4.06 2.34", "H -4.47 5.62 2.15", "H -5.72 4.98 0.08", "H -3.99 5.20 -0.21", "H -5.23 2.01 1.31", "H -5.58 1.36 -0.31", "H -6.55 2.69 0.33", "C -0.76 4.53 0.62", "C -1.19 3.08 0.64", "H -0.81 4.94 -0.39", "H 0.24 4.69 1.02", "H -1.45 5.10 1.24", "H -1.05 2.64 1.63", "H -2.25 2.99 0.38", "H 1.09 1.67 1.04", "H 1.40 3.17 0.19", "H 1.61 1.71 -0.73", "C 1.63 -2.19 0.50", "C 3.08 -0.28 0.81", "H 0.06 -3.64 0.19", "H -0.15 -2.29 -0.82", "H -0.55 -2.19 0.95", "H 2.28 -2.98 0.14", "H 1.77 -2.12 1.58", "H 3.93 -0.97 0.88", "H 2.67 -0.14 1.81", "H 3.44 0.65 0.39", "N 3.74 0.56 -1.87", "N -2.63 4.23 -1.94", "Si 0.14 -0.72 -3.34", "N 1.86 -0.94 -3.29", "Si -1.10 1.78 -1.94", "N -4.70 2.89 -3.31", "N 3.87 -2.31 -1.67", "N -2.79 1.52 -1.68", "N -5.16 -0.04 -1.91", "N 1.49 3.99 -1.93", "N 1.48 -3.77 -1.94", "N -0.53 -2.30 -3.27", "Si 3.06 -3.75 -2.19", "N -0.43 -7.54 -1.93", "N -0.51 2.52 -3.36", "N -0.28 0.12 -4.81", "Si 4.32 1.28 -3.27", "N -2.72 -3.22 -1.85", "Si 2.81 -0.89 -4.79", "Si 0.51 -3.70 -3.31", "Si -1.05 -6.09 -2.14", "Si -2.21 5.06 -3.30", "Si -3.59 0.12 -2.19", "Si -3.77 2.92 -4.78"]}, "run_times": ["the ground state of a slab in VASP, in PBEsol and then r²SCAN and then HSE06, with its answer to a field (172 atoms): 1,762 s on 16 vCPUs (Intel Xeon).", "a core hole of a slab in VASP, in PBEsol and then r²SCAN and then HSE06, 12 runs (172 atoms): 889 to 2,490 s each on 16 vCPUs (AMD EPYC, Intel Xeon)."]}